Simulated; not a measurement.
{"formula": "MnB2O4", "space_group": "C2/c", "property": "band gap", "method": {"name": "HSE06, without phonons or spin–orbit coupling", "program": "dft"}, "notes": ["Whether the gap is direct is judged in the zone of the magnetic cell, which is twice as large as the crystal's primitive cell and folds its bands.", "Excitations within a partly filled d shell can absorb light far below this gap.", "The remaining notes are on the crystal's structure and ground state.", "r²SCAN+U can choose the wrong magnetic order, or give one to a crystal that really has none."], "caution": "The crystal's structure or ground state is in some doubt; see the notes after the results.", "values": {"band_gap_eV": 5.88, "gap_type": "indirect, but nearly direct", "least_direct_gap_eV": 5.89, "sizes_of_the_largest_moments_within_atomic_spheres_μB": {"Mn": 4.25}}, "structure": {"cell": {"a": 9.625, "b": 5.806, "c": 4.451, "beta": 108.15}, "sites": [["Mn", "4e", 0, 0.1756, 0.25], ["B", "8f", 0.1921, 0.392, 0.886], ["O", "8f", 0.145, 0.422, 0.5471], ["O", "8f", 0.1466, 0.1574, 0.971]], "relaxed_in": "r²SCAN+U (U = 1.7 eV on Mn)", "starting_structure": "a calculated one from the Open Quantum Materials Database"}, "ground_state": {"method": "r²SCAN+U", "program": "dft", "energy_above_hull_meV_per_atom": 27, "band_gap_eV": 4.74, "magnetic_order": "antiferromagnetic"}, "notes_on_the_results": {"notes": ["The remaining notes are on the crystal's structure and ground state.", "Another structure of this formula, one from the Materials Project in space group P2_1/c, lies 7 meV per atom below the crystal."], "on_the_method": {"known_error": "We have no test on such salts of divalent manganese, and in our tests on ten ionic halides without moments, to which it gave 4 to 6 eV, HSE06 was 1.1 to 2.6 eV narrower than the measured band gap."}}, "run_times": {"this_property": ["HSE06 single point with band energies (28 atoms, 24 k-points, bands at 5 k-points, spin-polarised): 24 s on 16 vCPUs (AMD EPYC)."]}}